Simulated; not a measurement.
{"formula": "C10H26IKN2O6", "space_group": "P-1", "property": "electric field gradients and quadrupole couplings", "method": {"name": "r²SCAN+rVV10", "program": "dft", "known_error": "In our tests on 74 crystals, 83 quadrupole couplings of various elements lay typically 10% from the measured ones, and within 25% four times in five, though small ones can be far off."}, "notes": ["The gradients are for atoms at rest. Vzz is the tensor's principal value of largest size. A coupling is the size of eQVzz/h, for the isotope's tabulated quadrupole moment Q (Stone, IAEA, INDC(NDS)-0833, 2021). A site's number counts its element's sites in the structure's order.", "Spin–orbit coupling is left out, which can move the gradients at and beside I. In our tests it moved some heavy elements' by next to nothing, and Bi's in Bi₂Se₃ by over half.", "Our tests had no ²H, and no ¹⁴N in a molecule. Where water or a CH₃, NH₃ or NH₄ group turns, a measured coupling is an average, and can be far smaller.", "The remaining notes are on the crystal's structure and ground state.", "The gap in r²SCAN+rVV10 is typically 20 to 30% too narrow, by our tests.", "With spin–orbit coupling a gap in r²SCAN+rVV10 is usually too narrow, so it needn't be nearer the real one than the gap without."], "caution": "Some of these results are doubtful; see the notes after them.", "values": {"sites": {"K": {"Vzz_1e21_V_per_m2": 1.15, "asymmetry": 0.35, "isotope": "39K", "quadrupole_coupling_size_MHz": 1.68, "highest_NQR_line_MHz": 0.858}, "C1": {"Vzz_1e21_V_per_m2": 4.31, "asymmetry": 0.1}, "C2": {"Vzz_1e21_V_per_m2": 4.09, "asymmetry": 0.01}, "C3": {"Vzz_1e21_V_per_m2": 4.01, "asymmetry": 0.12}, "C4": {"Vzz_1e21_V_per_m2": 4.13, "asymmetry": 0.07}, "C5": {"Vzz_1e21_V_per_m2": 3.54, "asymmetry": 0.08}, "O1": {"Vzz_1e21_V_per_m2": -14.2, "asymmetry": 0.8, "isotope": "17O", "quadrupole_coupling_size_MHz": 8.77, "highest_NQR_line_MHz": 2.4}, "O2": {"Vzz_1e21_V_per_m2": -12.2, "asymmetry": 0.62, "isotope": "17O", "quadrupole_coupling_size_MHz": 7.57, "highest_NQR_line_MHz": 2.13}, "O3": {"Vzz_1e21_V_per_m2": -13.7, "asymmetry": 0.35, "isotope": "17O", "quadrupole_coupling_size_MHz": 8.45, "highest_NQR_line_MHz": 2.48}, "N": {"Vzz_1e21_V_per_m2": -0.22, "asymmetry": 0.51, "isotope": "14N", "quadrupole_coupling_size_MHz": 0.108, "highest_NQR_line_MHz": 0.095}, "H1": {"Vzz_1e21_V_per_m2": 2.73, "asymmetry": 0.07, "isotope": "2H", "quadrupole_coupling_size_MHz": 0.188, "highest_NQR_line_MHz": 0.145}, "H2": {"Vzz_1e21_V_per_m2": 2.71, "asymmetry": 0.06, "isotope": "2H", "quadrupole_coupling_size_MHz": 0.187, "highest_NQR_line_MHz": 0.143}, "H3": {"Vzz_1e21_V_per_m2": 4.24, "asymmetry": 0.11, "isotope": "2H", "quadrupole_coupling_size_MHz": 0.293, "highest_NQR_line_MHz": 0.228}, "H4": {"Vzz_1e21_V_per_m2": 2.68, "asymmetry": 0.07, "isotope": "2H", "quadrupole_coupling_size_MHz": 0.185, "highest_NQR_line_MHz": 0.142}, "H5": {"Vzz_1e21_V_per_m2": 2.57, "asymmetry": 0.09, "isotope": "2H", "quadrupole_coupling_size_MHz": 0.178, "highest_NQR_line_MHz": 0.137}, "H6": {"Vzz_1e21_V_per_m2": 2.74, "asymmetry": 0.06, "isotope": "2H", "quadrupole_coupling_size_MHz": 0.19, "highest_NQR_line_MHz": 0.145}, "H7": {"Vzz_1e21_V_per_m2": 2.66, "asymmetry": 0.07, "isotope": "2H", "quadrupole_coupling_size_MHz": 0.184, "highest_NQR_line_MHz": 0.141}, "H8": {"Vzz_1e21_V_per_m2": 2.68, "asymmetry": 0.1, "isotope": "2H", "quadrupole_coupling_size_MHz": 0.185, "highest_NQR_line_MHz": 0.143}, "H9": {"Vzz_1e21_V_per_m2": 3.06, "asymmetry": 0.15, "isotope": "2H", "quadrupole_coupling_size_MHz": 0.211, "highest_NQR_line_MHz": 0.166}, "H10": {"Vzz_1e21_V_per_m2": 2.66, "asymmetry": 0.09, "isotope": "2H", "quadrupole_coupling_size_MHz": 0.184, "highest_NQR_line_MHz": 0.142}, "H11": {"Vzz_1e21_V_per_m2": 2.72, "asymmetry": 0.07, "isotope": "2H", "quadrupole_coupling_size_MHz": 0.188, "highest_NQR_line_MHz": 0.144}, "H12": {"Vzz_1e21_V_per_m2": 2.66, "asymmetry": 0.07, "isotope": "2H", "quadrupole_coupling_size_MHz": 0.184, "highest_NQR_line_MHz": 0.141}, "H13": {"Vzz_1e21_V_per_m2": 2.62, "asymmetry": 0.08, "isotope": "2H", "quadrupole_coupling_size_MHz": 0.181, "highest_NQR_line_MHz": 0.139}, "I": {"Vzz_1e21_V_per_m2": -2.77, "asymmetry": 0.1, "Vzz_axis": "at 72° to the line to its nearest atom, an H", "isotope": "127I", "quadrupole_coupling_size_MHz": 46.2, "highest_NQR_line_MHz": 13.8}}}, "structure": {"cell": {"a": 5.646, "b": 5.546, "c": 13.739, "alpha": 84.82, "beta": 82.92, "gamma": 75.9}, "sites": [["K", "1a", 0, 0, 0], ["C", "2i", 0.2778, 0.6183, 0.7755], ["C", "2i", 0.3339, 0.3225, 0.6487], ["C", "2i", 0.3391, 0.7208, 0.2436], ["C", "2i", 0.4133, 0.3746, 0.3638], ["C", "2i", 0.4142, 0.917, 0.1683], ["O", "2i", 0.2579, 0.5121, 0.042], ["O", "2i", 0.2319, 0.0926, 0.1511], ["O", "2i", 0.3697, 0.1072, 0.869], ["N", "2i", 0.4623, 0.4598, 0.7058], ["H", "2i", 0.1503, 0.7515, 0.7323], ["H", "2i", 0.1828, 0.4988, 0.8241], ["H", "2i", 0.3511, 0.4556, 0.9811], ["H", "2i", 0.1995, 0.4593, 0.6095], ["H", "2i", 0.2106, 0.8153, 0.302], ["H", "2i", 0.2446, 0.2034, 0.7002], ["H", "2i", 0.2797, 0.4903, 0.4148], ["H", "2i", 0.2473, 0.6108, 0.2057], ["H", "2i", 0.2525, 0.3542, 0.0809], ["H", "2i", 0.3732, 0.7163, 0.8171], ["H", "2i", 0.3207, 0.2758, 0.3213], ["H", "2i", 0.4703, 0.2125, 0.5968], ["H", "2i", 0.4475, 0.7558, 0.5969], ["I", "1b", 0, 0, 0.5]], "relaxed_in": "r²SCAN+rVV10", "starting_structure": "a measured one from the Crystallography Open Database"}, "ground_state": {"method": "r²SCAN+rVV10", "program": "dft", "energy_above_hull_meV_per_atom": 115, "magnetic_order": "none"}, "notes_on_the_results": {"notes": ["By Löwdin's projections, I's p orbital along the axis of Vzz holds 1.93 electrons, and the two across it 1.90 each on average. These counts move charge from anions to cations, so they compare only between sites with like neighbours, and to about 0.03 electron. In our tests an imbalance of under 0.2 electron followed the gradient poorly.", "Where the asymmetry is near 1, Vzz's sign and axis say little.", "The remaining notes are on the crystal's structure and ground state.", "The crystal's relaxation moved far from the starting structure.", "Its volume ends 6% smaller than in the measured structure from which it began. The calculation leaves out thermal and zero-point expansion."]}, "run_times": {"this_property": ["r²SCAN+rVV10 single point with electric field gradients (46 atoms, 112 k-points): 18 s on 16 vCPUs (AMD EPYC).", "r²SCAN+rVV10 single point (46 atoms, 112 k-points): 27 s on 16 vCPUs (AMD EPYC).", "Together these used 12 vCPU-minutes."]}}